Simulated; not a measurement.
{"formula": "ZnP4", "space_group": "P2_1/c", "property": "effective masses", "method": {"name": "r²SCAN without spin–orbit coupling or phonons, as the bare bands' conductivity masses, averaged over each edge's carriers at 300 K", "program": "The DFT code and BoltzTraP2 26.3.1"}, "notes": ["A carrier's mass is the harmonic mean over directions.", "The distance to the next band is the least at one k-point, among the states within 0.1 eV of the edge.", "Coordinates of k are in the reciprocal axes of the conventional cell."], "caution": "Some of these results are doubtful; see the notes after them.", "structure": {"cell": {"a": 5.027, "b": 5.023, "c": 7.404, "beta": 100.59}, "sites": [["Zn", "2a", 0, 0, 0], ["P", "4e", 0.2398, 0.2088, 0.7466], ["P", "4e", 0.3947, 0.6141, 0.0965]], "relaxed_in": "r²SCAN", "starting_structure": "a calculated one from the Alexandria database"}, "values": {"electron_mass_mₑ": 0.43, "electron_masses_by_direction_mₑ": {"at 19° from the normal to the bc plane": 0.27, "at 19° from c": 0.61, "along b": 0.65}, "electron_density_of_states_mass_mₑ": 0.7, "effective_density_of_conduction_states_at_300_K_per_cm3": 1.5e+19, "conduction_bottom_at": "near k = (0.09, 0, −0.17)", "distance_to_the_next_conduction_band_eV": 0.54, "hole_mass_mₑ": 0.24, "hole_masses_by_direction_mₑ": {"at 5° from [10−1]": 0.14, "along b": 0.24, "at 26° from the normal to the bc plane": 0.74}, "hole_density_of_states_mass_mₑ": 0.28, "effective_density_of_valence_states_at_300_K_per_cm3": 3.6e+18, "valence_top_at": "Γ", "distance_to_the_next_valence_band_eV": 0.42}, "ground_state": {"method": "r²SCAN", "program": "dft", "energy_above_hull_meV_per_atom": 57, "magnetic_order": "none"}, "notes_on_the_results": {"notes": ["The gap of these bands, 0.29 eV, is well under HSE06's with spin–orbit coupling, 0.69, so a light band's mass is probably too light.", "The remaining notes are on the crystal's structure and ground state.", "In r²SCAN, a gap as narrow as this crystal's is often half the real one, or less."], "on_the_method": {"known_error": "These bands' gap is far from HSE06's, which our tests don't cover, and a light band's mass can then be off by a factor of two or more."}}, "run_times": {"this_property": ["r²SCAN single point with band energies, 5 runs (10 atoms, 120 k-points): from 6 s (bands at 84 k-points) to 11 s (bands at 281 k-points) on 16 vCPUs (AMD EPYC), summing to 44 s.", "r²SCAN single point with band energies (10 atoms, 120 k-points, bands at 1 k-point): 6 s on 4 vCPUs (AMD EPYC).", "BoltzTraP2, band interpolation and Boltzmann transport (10 atoms, 4 bands, 577 irreducible k-points): 7 s on 4 vCPUs (AMD EPYC).", "Together these used 13 vCPU-minutes."]}}